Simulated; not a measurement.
{"formula": "Zr2FeH5", "space_group": "P4/ncc", "property": "plasma frequency and Fermi velocity", "method": {"name": "r²SCAN", "program": "The DFT code and BoltzTraP2 26.3.1", "known_error": "In our tests on 28 metals, its plasma frequencies missed the measured ones by 13% in the median and were mostly too high, most of all in the magnets Fe and FeSn, at 1.7 and 2.6 times the measured."}, "notes": ["BoltzTraP2 interpolated the bands from 298 irreducible k-points. The sums over the Fermi surface are at 300 K, without spin–orbit coupling. The plasma frequency is Drude's, unscreened. All electrons are taken to have one mean free path λ, which isn't calculated. Correlations that make electrons heavier are left out.", "These are the figures of the magnetic order that is given, and can change much with that order.", "The remaining notes are on the crystal's structure and ground state.", "r²SCAN can give a metal moments that are too large, or that the real one lacks, and can choose the wrong order.", "r²SCAN puts the magnetic metals Cr, Fe and Co too low in energy beside many of their compounds, so this crystal's energy above the hull may be too high."], "structure": {"origin_choice": 2, "cell": {"a": 6.895, "c": 5.692}, "sites": [["Zr", "8f", 0.0879, 0.9121, 0.25], ["Fe", "4c", 0.25, 0.25, 0.013], ["H", "4b", 0.75, 0.25, 0], ["H", "16g", 0.0309, 0.1634, 0.0736]], "relaxed_in": "r²SCAN", "starting_structure": "a calculated one from the Materials Project"}, "values": {"plasma_frequency_eV": 2.35, "rms_fermi_velocity_1e5_m_per_s": 3.01, "resistivity_times_mean_free_path_1e-16_ohm_m2": 28.4, "lowest_plasma_frequency_eV": 2.28, "highest_plasma_frequency_eV": 2.38, "resistivity_times_mean_free_path_along_best_axis_1e-16_ohm_m2": 28.0, "resistivity_times_mean_free_path_along_worst_axis_1e-16_ohm_m2": 28.6}, "ground_state": {"method": "r²SCAN", "program": "dft", "energy_above_hull_meV_per_atom": 65, "magnetic_order": "antiferromagnetic"}, "notes_on_the_results": {"notes": ["The plasma frequency is 2.38 eV in the ab plane and 2.28 along c, with a root mean square of 2.35. On their own k-mesh, these sums have 0.20 states per eV and atom at the Fermi level.", "The resistivity times λ is 28.6 × 10⁻¹⁶ Ω m² in the ab plane and 28.0 along c, with a harmonic mean of 28.4."]}, "run_times": {"this_property": ["r²SCAN single point with band energies, 5 runs (32 atoms, 300 k-points, spin-polarised): from 23 s (bands at 46 k-points) to 74 s (bands at 320 k-points) on 16 vCPUs (AMD EPYC), summing to 3.9 min.", "BoltzTraP2, band interpolation and Boltzmann transport, 3 runs (32 atoms, 16 bands): from 3 s (46 irreducible k-points) to 3 s (298 irreducible k-points) on 4 vCPUs, summing to 9 s.", "Together these used 63 vCPU-minutes."]}}